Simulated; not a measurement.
{"formula": "Sr3Sn2As4", "space_group": "P2_1/c", "property": "band gap", "method": {"name": "HSE06, without phonons or spin–orbit coupling, but for the values that name the coupling", "program": "dft", "known_error": "In our tests on 150 semiconductors to which it gave 1 to 4 eV, HSE06 missed the measured gap by 0.3 eV on average, and was up to about 1 eV too narrow in ionic ones."}, "notes": ["The change that spin–orbit coupling makes to the gap is from HSE06 made self-consistent with it.", "Coordinates of k are in the reciprocal axes of the conventional cell."], "caution": "The crystal's structure or ground state is in some doubt; see the notes after the results.", "structure": {"cell": {"a": 7.716, "b": 19.201, "c": 7.724, "beta": 111.97}, "sites": [["Sr", "4e", 0.2119, 0.1824, 0.009], ["Sr", "4e", 0.2592, 0.0607, 0.511], ["Sr", "4e", 0.263, 0.5615, 0.5058], ["Sn", "4e", 0.2069, 0.6223, 0.0288], ["Sn", "4e", 0.3206, 0.7436, 0.9102], ["As", "4e", 0.0045, 0.0544, 0.7588], ["As", "4e", 0.0227, 0.6826, 0.2224], ["As", "4e", 0.4745, 0.1949, 0.7721], ["As", "4e", 0.4913, 0.0634, 0.2464]], "relaxed_in": "r²SCAN+rVV10", "starting_structure": "a calculated one from the Materials Project"}, "values": {"band_gap_eV": 1.22, "gap_type": "indirect", "valence_top_at": "Γ", "conduction_bottom_at": "zone-boundary point k = (0.5, 0, −0.5)", "least_direct_gap_eV": 1.34, "least_direct_gap_at": "Γ", "band_gap_with_spin_orbit_eV": 1.19, "least_direct_gap_with_spin_orbit_eV": 1.32}, "ground_state": {"method": "r²SCAN+rVV10", "program": "dft", "energy_above_hull_meV_per_atom": 0, "band_gap_eV": 0.91, "band_gap_with_spin_orbit_eV": 0.89, "magnetic_order": "none"}, "notes_on_the_results": {"notes": ["The remaining notes are on the crystal's structure and ground state.", "Learned potentials relaxed some other structures of this formula and put them higher, and DFT didn't calculate them, so one may still be lower."]}, "run_times": {"this_property": ["HSE06 single point with band energies, 2 runs (36 atoms, 6 k-points): 55 s (bands at 1 k-point) and 58 s (bands at 5 k-points) on 32 vCPUs (AMD EPYC).", "HSE06+SOC single point with band energies (36 atoms, 6 k-points, bands at 1 k-point): 6.1 min on 32 vCPUs (AMD EPYC).", "Together these used 4.2 vCPU-hours."]}}